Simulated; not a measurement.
{"formula": "RbPuV2O8", "space_group": "C2/m", "property": "refractive index and optical absorption", "method": {"name": "r²SCAN by independent particles, moved to HSE06's gap, without excitons, local fields, phonons or spin–orbit coupling", "program": "dft", "known_error": "We have no test on magnets, and in our tests on 54 other crystals with direct gaps over 1.2 eV, it missed the refractive index measured below the gap by 3% on average."}, "notes": ["Spin–orbit coupling, which is left out, splits a partly filled f shell, and may change the gap and this spectrum markedly.", "The onsets share the error of HSE06's gap. We have no test on such magnets, and in our tests on four magnetic dioxides of actinides HSE06 missed the measured gap by 0.3 eV on average.", "Coordinates of k are in the reciprocal axes of the conventional cell.", "The remaining notes are on the crystal's structure and ground state.", "A partly filled 5f shell has several states in r²SCAN, and a calculation can end in one that is up to 0.1 eV per atom above the lowest, with another gap and another ranking of the magnetic orders.", "r²SCAN puts the filled 5f levels of plutonium too high and the empty ones too low, so the real gap may be much wider than r²SCAN's, as it was by 1.5 to 2 eV in our tests of three dioxides.", "r²SCAN can choose the wrong magnetic order, or give one to a crystal that really has none."], "caution": "Some of these results are doubtful; see the notes after them.", "structure": {"cell": {"a": 9.222, "b": 5.848, "c": 8.214, "beta": 93.53}, "sites": [["Rb", "2a", 0, 0, 0], ["Pu", "2c", 0, 0, 0.5], ["V", "4i", 0.3693, 0, 0.709], ["O", "4i", 0.2257, 0, 0.5627], ["O", "4i", 0.3134, 0, 0.8913], ["O", "8j", 0.0272, 0.2519, 0.3173]], "relaxed_in": "r²SCAN", "starting_structure": "a calculated one from the Alexandria database"}, "values": {"refractive_index_at_long_wavelengths": 1.94, "electronic_permittivity": 3.75, "refractive_index_at_589_nm": 2.02, "refractive_index_at_589_nm_by_polarisation": {"at 42° from a": 2.01, "along b": 2.02, "at 38° from c": 2.03}, "birefringence_at_long_wavelengths": 0.037, "birefringence_at_589_nm": 0.019, "abbe_number": null, "onset_of_direct_absorption_at_1_per_μm_eV": 2.83, "onset_above_band_gap_eV": 0.19, "onset_of_direct_absorption_at_10_per_μm_eV": 3.98, "direct_absorption_at_589_nm_per_μm": 0, "efficiency_of_an_ideal_solar_cell_0.5_μm_thick_by_direct_absorption_percent": 6.4}, "ground_state": {"method": "r²SCAN", "program": "dft", "energy_above_hull_meV_per_atom": 31, "magnetic_order": "ferromagnetic", "kind_of_order_is_decided_in_this_method": false}, "notes_on_the_results": {"notes": ["Every transition is moved up by 1.39 eV, which makes the least direct gap 2.63 eV, as in HSE06. That is also its band gap.", "The transition across r²SCAN's least direct gap, at the zone-boundary point k = (0, 0, 0.5), is forbidden or nearly so: its Kane energy 2|p|²/m is under 0.01 eV. The first transition at that point whose mean Kane energy is 1 eV or more lies 2.39 eV higher.", "Some polarisation reaches 1 per μm at 2.74 eV, and at 3.43 eV all of them do, a spread of 0.69 eV. The first polarisation lies along b and the last along c, 90° apart. In between, the strongest absorption falls back to 1.7 per μm, at 3.00 eV.", "Up to 10 eV, the mean ε₂, smoothed by 0.1 eV, has 6 peaks, of which the lowest in energy and the most prominent are 0.84 at 3.4 eV, 3.6 at 5.2 eV, 3.9 at 6.2 eV and 4.3 at 7.8 eV.", "The mean index rises by 0.0779 from 656 to 486 nm, for an Abbe number of 13.1, which doesn't count, since the crystal absorbs at or near those wavelengths.", "Sunlight (AM1.5G) offers 4.7 mA/cm² above the band gap of 2.63 eV, of which a film 500 nm thick on a mirror, with no reflection at its front, absorbs 3.0. With only the radiative loss of a perfect absorber with that gap, a film's efficiency would be 6.4%. That is as uncertain as the absorption near the edge.", "The shift exceeds the gap that it corrects, so the strength of the absorption near the edge is uncertain. Where that absorption is strong, the index is uncertain too, even at long wavelengths. In a magnet one shift for all transitions is crude, and those within an ion's own shell, which colour many such crystals, are missing. With Pu, spin–orbit coupling could lower the edge by anything from almost nothing to about 1.2 eV, and no value from this spectrum is corrected for that. If p, d or f levels of Pu form a band edge, spin–orbit coupling mixes them, which can brighten a weak or forbidden transition, though not one that parity forbids, and can shrink the spread between polarisations. r²SCAN misplaces the f levels of Pu, so the transitions from or to them are unreliable.", "The remaining notes are on the crystal's structure and ground state.", "The ground state's moments on plutonium are the spins alone, without the orbital moments that spin–orbit coupling brings. The real moments on plutonium, and their order, may be quite different, or they may vanish.", "The magnetic order is undecided, since the states that were compared may fill their orbitals differently."]}, "run_times": {"this_property": ["HSE06 single point with band energies, 2 runs (12 atoms, 36 k-points, bands at 3 k-points, spin-polarised): 3.6 to 4.3 min each on 16 vCPUs (Intel Xeon).", "PBEsol+U single point, 2 runs (12 atoms, 16 k-points, spin-polarised): 9 to 51 s each on 4 vCPUs (Intel Xeon).", "PBEsol+U search for the lowest filling of the orbitals (12 atoms, 16 k-points, spin-polarised, light settings): 2.0 min on 4 vCPUs (Intel Xeon).", "r²SCAN single point with independent-particle optics, 2 runs (12 atoms, 48 k-points, spin-polarised): 54 s (1 k-point for the optics, 39 empty bands) and 6.2 min (66 empty bands, k·p interpolation between the k-points) on 4 vCPUs (Intel Xeon).", "Together these used 2.8 vCPU-hours."]}}